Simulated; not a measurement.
{"formula": "Tb3Fe5O12", "space_group": "Ia-3d", "property": "the elastic constants, and the bulk, shear and Young's moduli", "method": {"name": "small strains, starting from the crystal as relaxed in optB86b-vdW", "program": "VASP 6.6.1", "run_in": "optB86b-vdW", "as_run": ["VASP strained the relaxed crystal, in optB86b-vdW."], "in_general": "The cell is strained slightly along each independent direction, its atoms are relaxed, and the elastic constants are read from the stresses, in the ground state's own method and magnetic order. The moduli are Hill's means for a dense polycrystal at 0 K. They say how a perfect crystal gives at first, and nothing of when it yields or breaks. Our DFT code, VASP or ABINIT gives the forces and stresses, and our own scripts fit the constants to them. Outside our DFT code they also relax the atoms, and they correct VASP's stress for its cutoff.", "caveats": ["Our PAW files hold the 4f electrons of Tb in the core, as those of a trivalent ion, so its 4f moments and levels are left out unless a method treats that shell by name."]}, "notes": ["VASP strained the relaxed crystal, in optB86b-vdW."], "values": {"bulk_modulus_in_GPa": 159, "shear_modulus_in_GPa": 69, "Young's_modulus_in_GPa": 181}, "structure": {"cell": {"a": 12.351}, "sites": [["Tb", "24c", 0.125, 0, 0.25], ["Fe", "16a", 0, 0, 0], ["Fe", "24d", 0.375, 0, 0.25], ["O", "96h", 0.0279, 0.0569, 0.6499]], "relaxed_in": "optB86b-vdW", "starting_structure": "a measured one from the Crystallography Open Database"}, "notes_on_the_results": {"notes": ["Elastic constants in GPa (atoms relaxed under strains of about 1%): C₁₁ = 253, C₁₂ = 112, C₄₄ = 68.0.", "A polycrystal, by Hill's mean: bulk modulus 159 GPa, shear modulus 69.0 GPa, Young's modulus 181 GPa, Poisson's ratio 0.31."]}, "run_times": {"this_calculation": ["The learned potential PET-OMat, finite-difference Hessian to precondition DFT's relaxation, 3 runs (80 atoms): 13 to 27 s each on 4 vCPUs (AMD EPYC), summing to 65 s.", "VASP, optB86b-vdW relaxation in a fixed cell for the elastic constants, 3 runs (80 atoms, 4×4×4 k-mesh, spin-polarised): from 83 min (2 steps) to 9.8 h (8 steps) on 32 vCPUs, summing to 16 h.", "Together these used 519 vCPU-hours."]}}